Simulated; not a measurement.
{"formula": "Sc5Ge2Sb2", "space_group": "Cmce", "property": "orbital make-up of the electronic states", "method": {"name": "r²SCAN, with Löwdin's projections of the states", "program": "our DFT code", "known_error": "In our tests on 61 crystals, our DFT code and VASP agreed within 0.05 eV on a centre and 1 point on a share nine times in ten, but another choice of orbitals often changes a share by 10 to 60% of itself, and typically moves a centre by 0.1 eV, or by 0.3 for an early metal's d and 0.7 for a metal's p."}, "notes": ["Our DFT code projects the states on free atoms' orbitals, made orthogonal by Löwdin's method, and our own script averages over energy, so counts and shares are approximate.", "A shell's centre is the mean energy of the middle 80% of its filled states, over all its element's atoms, and its marks are the means around their 10% and 90% points. Its count includes its share of the bonds, so a formally empty shell has one too.", "Energies are from the Fermi level, and states are counted down to −17 eV. A shell may have gaps between its marks, so its centre is a mean and needn't be a level. Weight in a distant band can pull a mark far out, and the centre too.", "Densities of states are of both spins, and are converged to about 5%, except beside narrow peaks and in dips. Those at the Fermi level are averaged over about 0.1 eV, so beside a steep edge they take in its tail.", "The rest of the states lies in shells that aren't named, such as most elements' outer s, or in no orbital, as between the atoms. Most metals' empty p shells aren't projected on, so their neighbours' counts and shares take in part of that weight.", "The d shell of Sc is wide enough to take in part of the neighbours' states, so its weight in the filled states and at the Fermi level can be too high.", "These states are calculated without spin–orbit coupling, which would split Sb 5p."], "caution": "The crystal's structure or ground state is in some doubt; see the notes after the results.", "values": {"filled_shells": {"Sc 3d": {"electrons_per_atom": 1.9, "centre_eV": -2.15, "lower_mark_eV": null, "upper_mark_eV": -0.3}, "Ge 4s": {"electrons_per_atom": 1.4, "centre_eV": -8.86, "lower_mark_eV": -9.9, "upper_mark_eV": -6.8}, "Ge 4p": {"electrons_per_atom": 3.3, "centre_eV": -2.73, "lower_mark_eV": -4.8, "upper_mark_eV": -1.3}, "Sb 5s": {"electrons_per_atom": 1.6, "centre_eV": -9.87, "lower_mark_eV": -10.6, "upper_mark_eV": -8.0}, "Sb 5p": {"electrons_per_atom": 4.0, "centre_eV": -3.05, "lower_mark_eV": -4.6, "upper_mark_eV": -1.5}}, "states_at_the_fermi_level_per_eV_per_atom": 0.76, "mean_states_per_eV_per_atom_in_ranges_from_the_fermi_level": {"−1.5 to 0 eV": 0.37, "−0.3 to 0 eV": 0.42, "0 to 0.3 eV": 0.96, "0 to 1.5 eV": 0.84}, "shares_at_the_fermi_level_percent": {"Sc 3d": 88, "Ge 4p": 2, "Sb 5p": 2, "the rest": 8}, "states_at_the_fermi_level_per_eV_per_atom_of_its_element": {"Sc 3d": 1.21, "Ge 4s": 0.005, "Ge 4p": 0.067, "Sb 5s": 0.006, "Sb 5p": 0.054}}, "structure": {"cell": {"a": 14.238, "b": 7.451, "c": 7.466}, "sites": [["Sc", "4a", 0, 0, 0], ["Sc", "16g", 0.1249, 0.1612, 0.3384], ["Ge", "8f", 0, 0.1411, 0.6396], ["Sb", "8d", 0.2051, 0, 0]], "relaxed_in": "r²SCAN", "starting_structure": "a calculated one from the Alexandria database"}, "ground_state": {"method": "r²SCAN", "program": "our DFT code", "energy_above_hull_meV_per_atom": 0, "magnetic_order": "ferromagnetic", "kind_of_order_is_decided_in_this_method": false}, "notes_on_the_results": {"notes": ["Part of Sc 3d lies far down, among the s bands, which pull its lower mark down to −6.2 eV, so that isn't given as a value.", "Within 1.5 eV of the Fermi level the density of states, per eV and atom and averaged over about 0.1 eV, is highest (1.10) at the upper end of that range. Within 1.5 eV of the Fermi level it is lowest (0.14) at −0.40 eV.", "The remaining notes are on the crystal's structure and ground state.", "The magnetic order is undecided, since the lowest states are too close to rank with confidence. DFT often gives a metal weak moments that the real one lacks, so this one's may not be real."]}, "run_times": {"this_property": ["Our DFT code, r²SCAN single point with density of states, 2 runs (18 atoms, 900-point k-mesh for the density of states, spin-polarised): 2.8 min (180 k-points) and 5.1 min (448 k-points) on 16 vCPUs (AMD EPYC)."]}}